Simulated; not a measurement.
{"formula": "Mo2RhPt6", "space_group": "C2/m", "property": "electric field gradients and quadrupole couplings", "method": {"name": "r²SCAN", "program": "dft", "known_error": "These runs use's own PAW data, which differ from the ground state's."}, "notes": ["The gradients are for atoms at rest. Vzz is the tensor's principal value of largest size. A coupling is the size of eQVzz/h, for the isotope's tabulated quadrupole moment Q (Stone, IAEA, INDC(NDS)-0833, 2021). A site's number counts its element's sites in the structure's order.", "Spin–orbit coupling is left out, which can move the gradients at and beside Pt. In our tests it moved some heavy elements' by next to nothing, and Bi's in Bi₂Se₃ by over half."], "caution": "Some of these results are doubtful; see the notes after them.", "structure": {"cell": {"a": 8.816, "b": 3.894, "c": 8.335, "beta": 109.14}, "sites": [["Mo", "4i", 0.3329, 0, 0.7744], ["Rh", "2a", 0, 0, 0], ["Pt", "4i", 0.0017, 0, 0.677], ["Pt", "4i", 0.3281, 0, 0.4408], ["Pt", "4i", 0.3321, 0, 0.1048]], "relaxed_in": "r²SCAN", "starting_structure": "a calculated one from the Alexandria database"}, "values": {"sites": {"Mo": {"Vzz_1e21_V_per_m2": -1.82, "asymmetry": 0.53, "isotope": "95Mo", "quadrupole_coupling_size_MHz": 0.97, "highest_NQR_line_MHz": 0.277}, "Rh": {"Vzz_1e21_V_per_m2": -5.41, "asymmetry": 0.39}, "Pt1": {"Vzz_1e21_V_per_m2": -2.25, "asymmetry": 0.0, "Vzz_axis": "at 69° to its shortest bond (to Rh)"}, "Pt2": {"Vzz_1e21_V_per_m2": -5.38, "asymmetry": 0.0, "Vzz_axis": "at 76° to its shortest bond (to Mo)"}, "Pt3": {"Vzz_1e21_V_per_m2": 1.31, "asymmetry": 0.12, "Vzz_axis": "along c (along its bonds to Mo and Pt)"}}}, "ground_state": {"method": "r²SCAN", "program": "dft", "energy_above_hull_meV_per_atom": 14, "magnetic_order": "none"}, "notes_on_the_results": {"notes": ["By Löwdin's projections in the DFT code, Pt1's d orbitals hold 8.89 electrons, and dxy + dx²−y² − (dxz + dyz)/2 − dz² is −0.01, with z along the axis of Vzz; Pt2's d orbitals hold 8.90 electrons, and dxy + dx²−y² − (dxz + dyz)/2 − dz² is −0.08, with z along the axis of Vzz; Pt3's d orbitals hold 8.86 electrons, and dxy + dx²−y² − (dxz + dyz)/2 − dz² is −0.01, with z along the axis of Vzz. These counts move charge from anions to cations, so they compare only between sites with like neighbours, and to about 0.03 electron. A positive imbalance makes Vzz more positive, but uneven p orbitals, which aren't counted, often outweigh it.", "The gradient at Pt1, Pt2 and Pt3 is what is left of large parts that cancel.", "At Mo and Rh, a coarser mesh of k-points may change the gradient by up to a quarter, or by 0.04 × 10²¹ V/m² where it is small.", "We haven't compared a gradient at Pt1, Pt2 and Pt3 with measurement, so the known error doesn't cover it."]}, "run_times": {"this_property": ["r²SCAN single point with electric field gradients (9 atoms, 3,267 k-points): 1.9 min on 16 vCPUs (Intel Xeon).", "r²SCAN single point with electric field gradients on a coarser k-mesh as a check (9 atoms, 1,512 k-points): 2.8 min on 4 vCPUs (Intel Xeon).", "r²SCAN single point (9 atoms, 675 k-points): 18 s on 16 vCPUs (AMD EPYC).", "Together these used 46 vCPU-minutes."]}}